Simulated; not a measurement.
{"formula": "TiFeNi2", "space_group": "P4/mmm", "property": "electric field gradients and quadrupole couplings", "method": {"name": "r²SCAN", "program": "our DFT code", "known_error": "In our tests on 74 crystals, none a known magnet or with a U, 83 quadrupole couplings lay typically 10% from the measured ones, but small ones can be far off, and in four salts with nearly degenerate d orbitals Fe's Mössbauer splittings were mostly 1.6 to 3 times too large."}, "notes": ["The gradients are for atoms at rest. Vzz is the tensor's principal value of largest size. A coupling is the size of eQVzz/h, for the isotope's tabulated quadrupole moment Q (Stone, IAEA, INDC(NDS)-0833, 2021).", "The gradient at Ni is less sure than the known error says. In our repeats of gradients over 0.3 × 10²¹ V/m² that passed our other checks, our DFT code's and VASP's sizes differed by over a quarter at 17 of 48 sites of Ni and 12 of 44 of Ir, against 4% of all others.", "The gradients are those of the magnetic state, whose order, uneven filling of the orbitals or slight distortion can give a site a gradient or an asymmetry that the structure's symmetry forbids. Where it makes a site's atoms differ, the largest is given. An NQR line leaves out the hyperfine field of that order, which would split it.", "The remaining notes are on the crystal's structure and ground state.", "r²SCAN puts the magnetic metals Cr, Fe and Co too low in energy beside many of their compounds, so one that has been made can seem unstable, most of all where that element is among its competing phases.", "r²SCAN can give a metal moments that are too large, or that the real one lacks, and can choose the wrong order."], "caution": "Some of these results are doubtful; see the notes after them.", "values": {"sites": {"Ti": {"Vzz_1e21_V_per_m2": 0.63, "asymmetry": 0.0, "Vzz_axis": "along c", "isotope": "49Ti", "quadrupole_coupling_size_MHz": 3.75, "highest_NQR_line_MHz": 0.804}, "Fe": {"Vzz_1e21_V_per_m2": 2.94, "asymmetry": 0.0}, "Ni": {"Vzz_1e21_V_per_m2": 1.69, "asymmetry": 0.5, "isotope": "61Ni", "quadrupole_coupling_size_MHz": 6.63, "highest_NQR_line_MHz": 3.45}}}, "structure": {"cell": {"a": 3.587, "c": 3.657}, "sites": [["Ti", "1a", 0, 0, 0], ["Fe", "1c", 0.5, 0.5, 0], ["Ni", "2e", 0, 0.5, 0.5]], "relaxed_in": "r²SCAN", "starting_structure": "a calculated one from the Alexandria database"}, "ground_state": {"method": "r²SCAN", "program": "our DFT code", "energy_above_hull_meV_per_atom": 68, "magnetic_order": "ferrimagnetic"}, "notes_on_the_results": {"notes": ["At Fe and Ni, a coarser mesh of k-points may change the gradient by up to a quarter, or by 0.04 × 10²¹ V/m² where it is small."]}, "run_times": {"this_property": ["Our DFT code, r²SCAN single point with electric field gradients, 2 runs (4 atoms, spin-polarised): 43 s (8,192 k-points) and 1.7 min (20,328 k-points) on 16 vCPUs (AMD EPYC)."]}}